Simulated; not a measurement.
{"formula": "Co3Si4", "space_group": "C2/m", "property": "plasma frequency and Fermi velocity", "method": {"name": "r²SCAN", "program": "Our DFT code and BoltzTraP2 26.3.1", "known_error": "In our tests on 28 metals, its plasma frequencies missed the measured ones by 13% in the median and were mostly too high, most of all in the magnets Fe and FeSn, at 1.7 and 2.6 times the measured."}, "notes": ["BoltzTraP2 interpolated the bands from 2482 irreducible k-points. The sums over the Fermi surface are at 300 K, without spin–orbit coupling. The plasma frequency is Drude's, unscreened. All electrons are taken to have one mean free path λ, which isn't calculated. Correlations that make electrons heavier are left out.", "These are the figures of the magnetic order that is given, and can change much with that order.", "The remaining notes are on the crystal's structure and ground state.", "r²SCAN puts the magnetic metals Cr, Fe and Co too low in energy beside many of their compounds, so one that has been made can seem unstable, most of all where that element is among its competing phases."], "caution": "The crystal's structure or ground state is in some doubt; see the notes after the results.", "values": {"plasma_frequency_eV": 3.88, "rms_fermi_velocity_1e5_m_per_s": 3.51, "resistivity_times_mean_free_path_1e-16_ohm_m2": 12.5, "lowest_plasma_frequency_eV": 2.66, "highest_plasma_frequency_eV": 4.97, "resistivity_times_mean_free_path_along_best_axis_1e-16_ohm_m2": 7.85, "resistivity_times_mean_free_path_along_worst_axis_1e-16_ohm_m2": 22.3}, "structure": {"cell": {"a": 10.835, "b": 3.564, "c": 4.62, "beta": 103.82}, "sites": [["Co", "2a", 0, 0, 0], ["Co", "4i", 0.2136, 0, 0.3327], ["Si", "4i", 0.1795, 0, 0.8272], ["Si", "4i", 0.4346, 0, 0.6771]], "relaxed_in": "r²SCAN", "starting_structure": "a guess, made by putting other elements into a known structure and scaling its cell"}, "ground_state": {"method": "r²SCAN", "program": "our DFT code", "energy_above_hull_meV_per_atom": 235, "magnetic_order": "antiferromagnetic"}, "repeats": [{"of": "a sum over the Fermi surface", "report": ["Fermi surface at 300 K, on the structure that our DFT code relaxed, by BoltzTraP2 on VASP's bands in r²SCAN without spin–orbit coupling.", "The plasma frequency is 4.95 eV along b, 3.65 at 6° from c and 2.64 at 6° from the normal to the bc plane, with a root mean square of 3.86. The root-mean-square velocity is 3.47 × 10⁵ m/s.", "With one mean free path for all electrons, the resistivity times that path is 7.88 × 10⁻¹⁶ Ω m² along b, 14.9 at 5° from the normal to the ab plane and 22.5 at 5° from a, with a harmonic mean of 12.6.", "Each run chooses its own uniform k-mesh, which here has 9,600 points, so part of any difference from another run may be the mesh's."], "run_times": {"this_calculation": ["BoltzTraP2, band interpolation and Boltzmann transport, 4 runs (14 atoms, 18 bands): from 5 s (124 irreducible k-points) to 40 s (2,482 irreducible k-points) on 4 vCPUs (AMD EPYC), summing to 62 s."]}}], "notes_on_the_results": {"notes": ["The plasma frequency is 4.97 eV along b, 3.68 at 6° from c and 2.66 at 6° from the normal to the bc plane, with a root mean square of 3.88.", "The resistivity times λ is 7.85 × 10⁻¹⁶ Ω m² along b, 14.8 at 5° from the normal to the ab plane and 22.3 at 5° from a, with a harmonic mean of 12.5.", "The remaining notes are on the crystal's structure and ground state.", "Another structure of this formula, one built by analogy with a form of Rh₃Si₄, in space group Pnma, lies 159 meV per atom below the crystal.", "DFT often gives a metal weak moments that the real one lacks, so this one's may not be real."]}, "run_times": {"this_property": ["Our DFT code, r²SCAN single point with band energies, 12 runs (14 atoms, 576 k-points, spin-polarised): from 26 s (bands at 326 k-points) to 42 s (bands at 496 k-points) on 16 vCPUs (AMD EPYC), summing to 6.7 min.", "BoltzTraP2, band interpolation and Boltzmann transport, 4 runs (14 atoms, 18 bands): from 6 s (124 irreducible k-points) to 33 s (2,482 irreducible k-points) on 4 vCPUs (AMD EPYC), summing to 56 s.", "Together these used 1.9 vCPU-hours."]}}